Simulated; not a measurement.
{"step": "Al(CH3)Br* → AlBr* + CH3*", "face": "γ-TiAl(110)", "about": "Part of a network of reactions for the thermal atomic layer deposition of TiAl on itself. The slab was cut from the crystal at rev-vdW-DF2's lattice (a = 2.808, c = 4.064 Å), and is 8.4 Å thick, with its lowest 57% of atoms held and Al outermost. Its indices are those of the usual four-atom cell, whose a is √2 times that one. In rev-vdW-DF2 it had the lowest surface energy, by only 1 to 3%, of 8 endings of 5 low-index faces that aren't polar, each in its smallest cell, at chemical potentials midway between those of the film's equilibria with its two neighbouring solids. In rev-vdW-DF2's tests of this slab with Cl, CO and an adatom, a finer k-mesh than the energies' moved an energy of adsorption by up to 0.02 eV (1.3%), a wider cell (where the site was the same) by 0.02 eV (1.4%), and more held layers by 0.09 eV (6.0%), where the percentages are of those energies' mean size. The film is taken to be this form of the crystal, though it may grow in another, or be amorphous. The clean slab has no moment in rev-vdW-DF2, but r²SCAN+rVV10 has a magnetic state that is 5 meV an atom lower, which isn't used.", "method": "Plane-wave PAW DFT in our DFT code. rev-vdW-DF2 made the structures and vibrations, from starts that learned potentials proposed, and r²SCAN+rVV10, optB88-vdW and RPBE are single points on those structures. optB88-vdW is close kin to rev-vdW-DF2, so their agreement shows little, and RPBE has no dispersion, so it binds large fragments too weakly. A star marks what is adsorbed. Each fragment is alone in its cell on a clean face, where a film that grows is crowded and rough. Energies are electronic, with no zero-point energy unless they say so. The slab is Al48Ti36, with its lowest 48 atoms held, in a cell of 1.37 nm² by 25 Å, with a dipole correction. Its k-mesh is 2×2 shifted for structures and 3×3 for energies, which are extrapolated from a Gaussian smearing of 0.2 eV. Each energy had a search for lower electronic states. rev-vdW-DF2's also tested for a magnet, and the other methods have spin only where it found one. Wavenumbers are with the slab held still, so by the reduced mass the stretch of a bond to one of its atoms is too low, by up to about half where that atom is much the lighter. Reactants and products are each at their lowest found, and apart, from runs that aren't among those timed here. Atoms count as bonded within 1.22 times the sum of their covalent radii plus 0.1 Å, and hollows of different stacking aren't told apart.", "search": "The learned potential PET-MAD began 18 scans and 40 guesses with the bonds half made, and refined the lowest, which it also tried at 24 other places. Another learned potential climbed from 32 copies of the lowest tops. DFT tried 3 of the lowest paths, and a lower one may exist. Moves between sites and conformers are taken to be faster than the step. One calculator jumped between all these structures, which is the likely cause of any warning on its trajectory's energy.", "known_errors": ["Against 15 barriers of small molecules on Ru, Rh, Ir and NiAl, derived from measurements (three are those of functionals that match molecular beams, one of them RPBE), the mean absolute error was 0.41 eV (46% of the mean size) in rev-vdW-DF2, 0.50 (55%) in r²SCAN+rVV10, 0.35 (39%) in optB88-vdW and 0.16 (18%) in RPBE. On average rev-vdW-DF2 put the 7 from the gas 0.56 eV (77%) too low, the 5 splittings on the surface 0.29 eV (31%) too low and the 3 recombinations 0.28 eV (22%) too high. In rev-vdW-DF2, 29 differences between them of over 0.2 eV (0.87 on average) were 58% off, and 86% had the right sign. So rev-vdW-DF2 missed our pass mark (0.2 eV and 25%, with differences under 50% off and 85% right in sign). RPBE met it. Trends between faces are barely tested. No measured case had a halogen, a precursor or a large ligand, or was on Mo or a silicide.", "In all 26 whole reactions that were checked against tabulated enthalpies (of metal halides, carbonyls and RuO₄), all four methods put the way from the gaseous precursor to the film too far uphill, by a mean 1.6 to 1.9 eV a molecule (47% to 57% of the mean size). Their spread doesn't show this error, and how it's shared among the steps is unknown.", "A random 162 steps were searched again on PET-MAD alone, about three times as hard and from another seed. In rev-vdW-DF2 its top was over 0.1 eV lower (about 14% of a typical barrier) in 24, and that much higher in 11. Only 10 of the lower ones were converged saddles that lead to the products, and those were at most 0.5 eV lower.", "As a test of the program alone, VASP made r²SCAN+rVV10 single points on the same structures for 1099 steps of smaller fragments without spin. Its barriers differed from our DFT code's by a mean 0.004 eV (0.6% of their mean size), and by at most 0.03."], "outcome": "The top is a saddle that was converged on DFT's forces, with a negative curvature along its mode. DFT relaxations from its two sides gave the structures before and after it. Those could stop at 0.05 eV/Å, so either may be a shelf and no true minimum.", "top_above_the_reactants_eV": {"rev-vdW-DF2": 0.41, "r²SCAN+rVV10": 0.42, "optB88-vdW": 0.41, "RPBE": 0.43, "range": "0.02 eV, 5% of their mean size (0.01 eV without RPBE)"}, "reaction_energy_eV": {"rev-vdW-DF2": 0.38, "r²SCAN+rVV10": 0.42, "optB88-vdW": 0.36, "RPBE": 0.29, "range": "0.13 eV, 36% of their mean size (0.06 eV without RPBE)", "signs": "agree"}, "rates": {"about": "By transition-state theory, at kT/h over the highest in free energy of the top and the two sides, with no tunnelling, diffusion or count of equivalent paths. Where two fragments meet, a constant is per site, and is to be multiplied by both coverages. The adsorbate's atoms vibrate harmonically on a rigid slab, with imaginary modes and those under 50 cm⁻¹ raised to that, which understates the entropy of what is loosely bound.", "°C": [200, 300, 400], "forward": {"rev-vdW-DF2_zero_point_change_to_the_top_eV": -0.01, "rev-vdW-DF2_prefactor_over_the_top_at_300_°C_per_s": "1.4e+12", "log10_rate_constant_per_s": {"rev-vdW-DF2": [7.9, 8.6, 9.1], "r²SCAN+rVV10": [7.8, 8.6, 9.1], "optB88-vdW": [7.9, 8.6, 9.1], "RPBE": [7.7, 8.5, 9.0], "range": [0.2, 0.1, 0.1], "range_without_RPBE": [0.1, 0.0, 0.0]}}, "backward": {"rev-vdW-DF2_zero_point_change_to_the_top_eV": 0.0, "rev-vdW-DF2_prefactor_over_the_top_at_300_°C_per_s": "4.4e+11", "log10_rate_constant_per_s": {"rev-vdW-DF2": [11.3, 11.4, 11.4], "r²SCAN+rVV10": [11.7, 11.7, 11.7], "optB88-vdW": [11.1, 11.2, 11.2], "RPBE": [10.2, 10.4, 10.6], "range": [1.5, 1.3, 1.1], "range_without_RPBE": [0.6, 0.5, 0.5]}}}, "in_rev-vdW-DF2": {"apart": {"Al(CH3)Br*": "Al to 4 Al and 1 Ti; Br to 1 Al", "AlBr*": "Al to 4 Al and 1 Ti", "CH3*": "C to 1 Al"}, "along_the_path": {"before": {"eV_against_the_top_on_the_structures_mesh": -0.41, "parting_Al1–C3_Å": 1.98, "bonded": "Al to 4 Al and 1 Ti; Br to 1 Al"}, "top": {"eV_against_the_top_on_the_structures_mesh": 0.0, "parting_Al1–C3_Å": 2.63, "bonded": "Al to 4 Al and 1 Ti; C to 1 Al"}, "after": {"eV_against_the_top_on_the_structures_mesh": -0.06, "parting_Al1–C3_Å": 3.4, "bonded": "Al to 4 Al and 1 Ti; C to 1 Al"}}, "at_the_top": {"bonds_to_the_slab_Å": {"Al1–Ti(s)": [2.54], "Al1–Al(s)": [2.66, 2.83, 2.87, 2.99], "C3–Al(s)": [2.07]}, "own_bonds_Å": {"Al1–Br2": 2.31, "C3–H4": 1.1, "C3–H5": 1.11, "C3–H6": 1.1}, "bader_charge_e": -0.98, "bader_charges_e": {"Al1": 0.55, "Br2": -0.77, "C3": -0.79, "H4": 0.01, "H5": 0.01, "H6": 0.0}, "work_function_eV": {"clean": 4.29, "with_it": 4.54}, "d_band_centre_of_the_bonded_atoms_when_clean_eV": 1.13, "largest_move_of_a_slab_atom_Å": 0.37, "wavenumbers_cm-1": "65i 22 60 99 116 149 162 200 407 433 539 635 1172 1387 1390 2905 2970 3006", "structure_Å": "Al1 0.00 0.00 1.23; Br2 -0.87 0.44 3.31; C3 2.05 -1.22 2.35; H4 1.30 -1.87 2.82; H5 3.02 -1.71 2.49; H6 2.11 -0.28 2.92; Ti(s) -0.07 0.20 -1.31; Al(s) -2.24 -1.20 -0.01; Al(s) 2.17 -1.22 0.28; Al(s) -2.21 1.58 -0.02; Al(s) 2.00 1.62 -0.04"}}, "run_times": ["a search for a fragment's poses with the learned potential PET-MAD (90 atoms): 423 s on 16 vCPUs (AMD EPYC).", "a search for a step's saddles with the learned potential PET-MAD (90 atoms): 1,788 s on 16 vCPUs (Intel Xeon).", "rev-vdW-DF2 search for a saddle and its ends in our DFT code, with the learned potential PET-MAD choosing the steps, 2 runs (90 atoms): 483 to 952 s each on 16 vCPUs (AMD EPYC, Intel Xeon).", "rev-vdW-DF2 relaxation of a slab in our DFT code (84 atoms): 24 s on 16 vCPUs (AMD EPYC).", "rev-vdW-DF2 single point on a slab in our DFT code, with a search for lower electronic states, 3 runs (84 to 90 atoms): 22 to 260 s each on 16 vCPUs (AMD EPYC).", "r²SCAN+rVV10 single point on a slab in our DFT code, with a search for lower electronic states, 2 runs (84 to 90 atoms): 85 to 269 s each on 16 vCPUs (AMD EPYC).", "optB88-vdW single point on a slab in our DFT code, with a search for lower electronic states, 2 runs (84 to 90 atoms): 35 to 164 s each on 16 vCPUs (AMD EPYC, Intel Xeon).", "RPBE single point on a slab in our DFT code, with a search for lower electronic states, 2 runs (84 to 90 atoms): 26 to 92 s each on 16 vCPUs (AMD EPYC, Intel Xeon).", "searches for saddles and their ends with a learned potential, and not DFT (90 atoms): 13 s on one shared H100.", "rev-vdW-DF2 force constants of an adsorbate by finite differences in our DFT code (90 atoms): 817 s on 16 vCPUs (AMD EPYC)."]}